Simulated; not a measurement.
{"formula": "C6H14N4O8S2", "space_group": "Cc", "property": "refractive index and optical absorption", "method": {"name": "r²SCAN+rVV10 by independent particles, moved to HSE06's gap, without excitons, local fields, phonons or spin–orbit coupling", "program": "dft", "known_error": "In our tests on three crystals of molecules or rare-gas atoms the refractive index was 6 to 9% too high, partly because their relaxed cells are denser than the measured ones."}, "notes": ["Local fields, which are strong in a molecule or a molecular ion, would lower the index most along its bonds, and can halve the birefringence, though they hardly changed a carbonate's.", "The onsets rest on HSE06's gap, which is too narrow in such crystals, and leave out excitons, which lower a real edge and so take back much of that error, or reverse it. In our two tests, that gap lay 0.3 and 0.4 eV above the measured edge of absorption.", "Coordinates of k are in the reciprocal axes of the conventional cell.", "The remaining notes are on the crystal's structure and ground state.", "In a crystal of molecules, the gap in r²SCAN+rVV10 was typically 35 to 45% narrower than by G₀W₀ in our tests."], "values": {"refractive_index_at_long_wavelengths": 1.7, "electronic_permittivity": 2.91, "refractive_index_at_589_nm": 1.73, "refractive_index_at_589_nm_by_polarisation": {"nearly perpendicular to the ab plane": 1.6, "at 3° from a": 1.79, "along b": 1.81}, "birefringence_at_long_wavelengths": 0.179, "birefringence_at_589_nm": 0.205, "abbe_number": 31, "onset_of_direct_absorption_at_1_per_μm_eV": 4.65, "onset_above_band_gap_eV": 0.0, "onset_of_direct_absorption_at_10_per_μm_eV": 4.67, "direct_absorption_at_589_nm_per_μm": 0, "efficiency_of_an_ideal_solar_cell_0.5_μm_thick_by_direct_absorption_percent": 0.0}, "structure": {"cell": {"a": 9.184, "b": 17.846, "c": 7.258, "beta": 104.81}, "sites": [["C", "4a", 0, 0.0293, 0], ["C", "4a", 0.0112, 0.1609, 0.916], ["C", "4a", 0.0783, 0.0918, 0.9582], ["C", "4a", 0.2828, 0.3898, 0.4643], ["C", "4a", 0.3501, 0.4594, 0.5046], ["C", "4a", 0.3618, 0.3295, 0.4177], ["H", "4a", -0.0028, 0.0822, 0.536], ["H", "4a", 0.0734, 0.2073, 0.8765], ["H", "4a", 0.0556, 0.37, 0.3367], ["H", "4a", 0.0894, 0.4319, 0.5188], ["H", "4a", 0.1167, 0.3398, 0.5662], ["H", "4a", 0.152, 0.0517, 0.4758], ["H", "4a", 0.1831, 0.2507, 0.3619], ["H", "4a", 0.2071, 0.3647, 0.9365], ["H", "4a", 0.2547, 0.0424, 0.8709], ["H", "4a", 0.2861, 0.133, 0.9483], ["H", "4a", 0.292, 0.0649, 0.1045], ["H", "4a", 0.285, 0.5054, 0.5391], ["H", "4a", 0.318, 0.2375, 0.2445], ["H", "4a", 0.3489, 0.2167, 0.4778], ["O", "4a", 0.005, 0.2074, 0.3478], ["O", "4a", 0.0357, 0.4828, 0.0905], ["O", "4a", 0.0588, 0.3871, 0.8571], ["O", "4a", 0.2368, 0.2622, 0.7273], ["O", "4a", 0.3162, 0.0622, 0.3516], ["O", "4a", 0.322, 0.3495, 0.989], ["O", "4a", 0.3776, 0.2169, 0.0355], ["O", "4a", 0.4434, 0.142, 0.6143], ["N", "4a", 0.0698, 0.0389, 0.542], ["N", "4a", 0.1268, 0.3817, 0.4721], ["N", "4a", 0.237, 0.0821, 0.9663], ["N", "4a", 0.2973, 0.2553, 0.3721], ["S", "4a", 0.3623, 0.2772, 0.8915], ["S", "4a", 0.4651, 0.0824, 0.4792]], "relaxed_in": "r²SCAN+rVV10", "starting_structure": "a measured one from the Crystallography Open Database"}, "ground_state": {"method": "r²SCAN+rVV10", "program": "dft", "energy_above_hull_meV_per_atom": 116, "magnetic_order": "none"}, "notes_on_the_results": {"notes": ["Every transition is moved up by 0.84 eV, which makes the least direct gap 4.65 eV, as in HSE06. That is also its band gap.", "The transition across r²SCAN+rVV10's least direct gap, at the zone-boundary point k = (0, 1, 0), is weak: its Kane energy 2|p|²/m is 0.54 eV, as a mean over polarisations. The first transition at that point whose mean Kane energy is 1 eV or more lies 0.52 eV higher. But absorption is strong just above that gap, so the transition across the least direct gap doesn't describe the edge.", "Some polarisation reaches 1 per μm at 4.65 eV, and at 4.77 eV all of them do, a spread of 0.12 eV. The first polarisation lies at 5° from a and the last nearly perpendicular to the ab plane, 89° apart.", "Up to 12 eV, the mean ε₂, smoothed by 0.1 eV, has 6 peaks, of which the lowest in energy and the most prominent are 4.5 at 5.3 eV, 2.5 at 6.4 eV, 0.65 at 7.5 eV and 2.5 at 10.8 eV."]}, "run_times": {"this_property": ["HSE06 single point with band energies (68 atoms, 12 k-points, bands at 3 k-points): 33 s on 16 vCPUs (AMD EPYC).", "r²SCAN+rVV10 single point with independent-particle optics (68 atoms, 36 k-points, 268 bands, k·p interpolation between the k-points): 40 s on 16 vCPUs (AMD EPYC).", "r²SCAN+rVV10 single point with independent-particle optics (68 atoms, 36 k-points, 1 k-point for the optics, 98 empty bands): 61 s on 16 vCPUs (Intel Xeon).", "Together these used 36 vCPU-minutes."]}}